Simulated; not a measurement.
{"film": "NiAl", "face": "NiAl(110)", "precursor": "Ni(CH2CHCH2)2", "co_reactants": ["AlI3", "H2"], "about": "A calculated cycle of thermal atomic layer deposition (ALD), in growth on one face of the film itself, so it says nothing of nucleation on another material. Its values are calculated, and use a measurement only where they say so. The precursor and the process may never have been tried, and volatility wasn't calculated. * marks an adsorbed species, (g) a gas and (s) a solid. Formulas show which atoms are joined, and no multiple bonds.", "caveat": "In rev-vdW-DF2's tests of this slab with Cl, CO and an adatom, a finer k-mesh than the energies' moved an energy of adsorption by up to 0.02 eV (1.2%), a wider cell (where the site was the same) by 0.01 eV (1.1%), and more held layers by 0.04 eV (2.9%), where the percentages are of those energies' mean size.", "series": ["Thermal ALD on NiAl(110) with AlI3 and then H2, in which the metal's precursor changes", "Thermal ALD on NiAl(110) from Ni(CH2CHCH2)2, in which the co-reactant changes", "Thermal ALD from Ni(CH2CHCH2)2 and AlI3 and then H2, in which the film or its face changes"], "conditions": "Ni(CH2CHCH2)2 at 10 Pa for 2 s, then AlI3 at 100 Pa for 10 s, then H2 at 100 Pa for 10 s, each followed by 5 s in vacuum. Single AlI3 units are in equilibrium with larger molecules, which are taken to land as such units with no barrier.", "method": {"slab": "The slab was cut from the crystal at rev-vdW-DF2's lattice (a = 2.881 Å), and is 6.2 Å thick, with its lowest 50% of atoms held and Al and Ni outermost. In rev-vdW-DF2 it had the lowest surface energy of 8 endings of 5 low-index faces that aren't polar, each in its smallest cell, at chemical potentials midway between those of the film's equilibria with its two neighbouring solids.", "dft": "Plane-wave PAW DFT in our DFT code. Each adsorbed fragment and each step was calculated alone on a slab about 11 to 14 Å wide. Learned potentials proposed poses and paths, and rev-vdW-DF2 gave the structures and the adsorbates' harmonic vibrations. r²SCAN+rVV10, optB88-vdW and RPBE are single points on those. optB88-vdW is close kin to rev-vdW-DF2, so their agreement shows little. RPBE has no dispersion, and can leave a molecule unbound on those structures, which acts as a false barrier to its landing, so its kinetics means little for bulky precursors.", "network": "The steps were listed by rule: the loss of each ligand, the scissions of small fragments, chosen transfers of H and of ligands, and the ways to volatile products. A step outside that list may be faster. A metal complex or silane that any of our cycles doses is taken only in the pose in which it lands, even where a step makes it on the face. Some have a form that is lower by 0.2 to about 2 eV, so such a step can be far too slow. A larger ligand breaks down only by the one or two routes that a rough search with the learned potential PET-MAD found easiest, and takes H in one order. That choice matters: for one Ru precursor, adding other cycles' carbon fragments cut the growth 7 to 600 times, and the precursor's own deposition thousands of times. The co-reactant by itself runs on all this cycle's steps, which depend on the precursor's ligands, so its own deposit, and whether growth counts as self-limited, can differ greatly between cycles on one face.", "rates": "Harmonic transition-state theory, on the adsorbates' own modes less a saddle's lowest, with those under 50 cm⁻¹ raised to that, and ideal gases with their full entropy. There's no tunnelling, and equivalent paths count once. Diffusion and a molecule's landing in its adsorbed state are assumed to have no barrier. An atom joins or leaves a solid, with no barrier, as a bare adatom. On a flat face a lone one usually lies well above the solid, so the last ligand may leave more easily at a real step or island. A metal atom can also do so with one of the face's O, as at a kink, and in a further run with one halogen. Either can give etching, which may or may not be real. Where DFT's layers of a compound film's own elements, or of Al or Zn, gather into islands, atoms also pass straight between those and the solids, which can speed etching as well as growth, though a step's values are a lone adatom's. Other atoms first have to leave theirs.", "simulation": "Our own mean-field rate equations, with 15 sites a nm² and nothing fitted to measurements, ran from the clean face for up to 100 cycles. Residues can go on building up for thousands, so even a growth that isn't marked as still changing may later fall, or stop. By-products never return, one with a metal, Si or B but no C or H leaves no faster than its vapour pressure in that functional allows (where it isn't also a reactant, and the calculated solids and 100 Pa of O2 can make it up; RPBE's is often many powers of ten above the others', and can give false etching), and the face keeps its structure. In a cycle, residues stay on top and block the face, and a solid that their chemical potentials favour is only noted. The precursor was also run by itself, on the steps that all its cycles on this face share, and once more with its metal's carbides, nitrides, oxides and phosphides free to grow and one atomic layer of the film within reach. Any carbon of its own can also become graphite, with no barrier, in a third such run, and in no other. In those three its own O, and its N except on a nitride, are crowded as its other fragments are. No other solid has a surface of its own, so the model can miss the growth of an oxide that ends a real window. The cycles ended sooner only where they repeated exactly, or were very slow to integrate. Any others are marked as still changing if their deposit varied by over 5% plus 0.005 atoms a nm² in the last 30, unless they swing. A swing's mean can depend on the time steps. The metal and each calculated compound of the film's two elements can grow, with no barrier to nucleation or to mixing, though a bare metal atom reaches a compound only through its pure solid, and one atomic layer of the earlier film can react in each cycle, or in the whole of a reactant's run by itself. Many windows rest on that depth. Bare foreign adatoms that are under 1e-20 a site name no solid, unless the face also holds islands of them, or bare carbon chains.", "crowding": "A fragment's binding weakens as in DFT's layers of it, or of one with the same two or more atoms other than H, and steeply beyond the densest, which a small cell can make too sharp for a large ligand. Any other, and NH3, is raised by the layer's spreading pressure times its van der Waals footprint, and if it's volatile by at most its binding. Any attraction in DFT's layers is left out, unless single atoms gather into islands. A gas with a calculated vapour pressure counts as volatile above 1e-4 Pa, a sharp switch that can itself start or stop the growth. Only this cycle's own layers lend their curves, so another cycle on this face may crowd the same fragment differently. A molecule that may lie on top of the layer takes almost no room, so one that evaporates slowly can pile up past a layer. A metal complex's saddle is raised as its reactants are, and any other by the mean of its two sides. There are no hydrogen bonds between unlike species, so NH3 and H2O are hindered too much. In 5678 of our rev-vdW-DF2 calculations of a fragment or a saddle in a layer of another, made after this rule was chosen, the mean rise was 0.52 eV, and 0.80 eV by this rule, whose mean error was 0.50 eV (77% of the rises' mean size). 40% of those layers were of O, CO, Cl or F, and 75% on pure metals. A full layer can jam, since a step's products need their whole size in it, which can give a false lack of growth. Growth can be very sensitive to those sizes: making one residue 7% smaller cut one cycle's a hundredfold, and giving fragments that differ only in H their own sizes, in place of one, moved some onsets by over 200 K, in several functionals alike. The model also assumes that H crowds only H, that bare metal atoms crowd only each other, that a co-reactant's own O, N, halogen, Si, B, Al or Zn species crowd only each other (but for O beside a halide or oxide precursor), and that all the rest crowd each other. In DFT's layers those groups do crowd each other. The assumption stands in for a real layer's defects and for reactions on top of it, so the groups' amounts can add up to more than a real face holds. One further run has a single group. Where a layer was calculated in two cells, and its lone fragment binds more strongly in the wider one than in the narrower, that gain is left out, as is any smaller repulsion."}, "checks_against_measurements": ["This model missed our pass mark against published processes (70% of each outcome right, and temperatures within 50 K, better than guessing their median and 75% in order). So did an earlier version, whose cases guided its changes. It ran at its own doses, on flat faces, and is fitted to no case, but wasn't built blind to any. Growth counted, self-limited or not, at any temperature that the paper tried, unless one foreign solid stayed favoured. The figures are rev-vdW-DF2's. Its new cases are too few for a pass. Of 6 processes that grew the metal, it grew it in 3, but all of those are just old cases with one more dose. In 6 that grew an oxide or a nitride, it grew no metal, but nothing else either. For 7 precursors, its temperatures of decomposition were a mean 219 K from the published ones (42% of the absolute temperature; +162 K with its sign), or 120 K (23%; +40 K) if their carbon can become graphite, against 85 K for guessing their median. Many of the published ones are only upper bounds, and one is disputed. On the old cases, which are no test of the changes, it grew the metal in 19 of the 24 that did (RPBE in 4, and rev-vdW-DF2 in 2 if every adsorbate crowds every other), and wrongly in 3 of the 11 that didn't. It was off by 78 K (16%; +58 K) in 18 lowest reported temperatures of growth, against 47 K for guessing, and by 267 K (50%; +255 K) in 8 of decomposition, or 126 K (24%; +37 K) with graphite, against 86 K. Temperatures outside 50 to 650 °C count as those ends, and without graphite 9 of the 15 precursors didn't decompose below 650 °C. Most of the processes that grew the metal burn the ligands of Ru, Rh or Ir, and none confirms the model's growth from a chloride, or of a silicide or an aluminide.", "Against the tabulated enthalpies of 26 whole reactions of 12 precursors (halides, carbonyls and RuO₄), for each molecule of precursor, the mean absolute error was 1.57 eV (47% of the mean size) in rev-vdW-DF2, 1.59 (47%) in r²SCAN+rVV10, 1.94 (57%) in optB88-vdW and 1.76 (52%) in RPBE. Every one was too far uphill in every method, so the methods' spread doesn't show this error. VASP repeated three of them in all but RPBE, and was a further 0.05 to 0.36 eV uphill (2% to 13% of the error). In rev-vdW-DF2, 93 differences between them of over 0.3 eV (5.1 on average) were 15% off, and 95% had the right sign. So rev-vdW-DF2 missed our pass mark (0.5 eV and 15%). For 3 that burn two precursors' ligands, the mean absolute error was 5.53 eV (8.9% of the mean size) in rev-vdW-DF2, 4.46 (7.1%) in r²SCAN+rVV10, 5.67 (9.1%) in optB88-vdW and 4.88 (7.8%) in RPBE. So rev-vdW-DF2 missed our pass mark (the same).", "Against 15 barriers of small molecules on Ru, Rh, Ir and NiAl, derived from measurements (three are those of functionals that match molecular beams, one of them RPBE), the mean absolute error was 0.41 eV (46% of the mean size) in rev-vdW-DF2, 0.50 (55%) in r²SCAN+rVV10, 0.35 (39%) in optB88-vdW and 0.16 (18%) in RPBE. On average rev-vdW-DF2 put the 7 from the gas 0.56 eV (77%) too low, the 5 splittings on the surface 0.29 eV (31%) too low and the 3 recombinations 0.28 eV (22%) too high. In rev-vdW-DF2, 29 differences between them of over 0.2 eV (0.87 on average) were 58% off, and 86% had the right sign. So rev-vdW-DF2 missed our pass mark (0.2 eV and 25%, with differences under 50% off and 85% right in sign). RPBE met it. Trends between faces are barely tested. No measured case had a halogen, a precursor or a large ligand, or was on Mo or a silicide.", "Against 9 binding energies of H, O and small molecules on Ru, Rh and Ir, derived from measurements, the mean absolute error was 0.33 eV (29% of the mean size) in rev-vdW-DF2, 0.49 (43%) in r²SCAN+rVV10, 0.33 (29%) in optB88-vdW and 0.29 (25%) in RPBE. In rev-vdW-DF2, all of them were too strong. RPBE's error is mostly that of NH₃ and two alkanes, which it binds too weakly or not at all. In rev-vdW-DF2, 7 differences between them of over 0.2 eV (0.61 on average) were 25% off, and 100% had the right sign. So rev-vdW-DF2 missed our pass mark (0.2 eV and 25%, with differences under 50% off and 85% right in sign). Trends between faces are barely tested. No measured case had a halogen, a precursor or a large ligand, or was on Mo or a compound."], "this_network": {"fragments": 49, "steps": {"with a saddle": 63, "with no saddle on their lowest proposed path": 1, "with an estimated top": 2, "dropped, since a fragment of theirs falls apart by itself": 1, "left out for want of a value": 1}, "layers": 10, "left_out": ["Al(CH2CHCH2)I2* → AlI2* + CH2CHCH2*"]}, "how_steps_are_given": "Each functional's list is the reaction energy and the barrier (electronic, in eV), and log10 of the rate constant per second at 200, 300 and 400 °C. All are for the bare face, and count from reactants that lie apart, so crowding changes them. A rate is the constant times each reactant's coverage, and a landing's is for one site at its dose's pressure. The bonds and the prefactor are rev-vdW-DF2's, and the prefactor goes with the electronic barrier at 300 °C. The lists of fastest steps rank only scissions, chosen transfers and desorption, and not additions or most other reverse steps, which may be faster.", "cycle": {"simulation": "rev-vdW-DF2's at 400 °C", "outcome": "self-limited growth", "its last cycle's balance for each Ni atom, to two figures, without traces but with side reactions, which an endless supply of gas can make huge": "Ni(CH2CHCH2)2(g) + 1.2 AlI3(g) → 0.037 Ni5Al3(s) + 0.81 NiAl(s) + 0.32 AlI(g) + 0.11 C2H4(g) + 2.9 C2H2(g) + H2(g) + 0.89 I2(g) + 1.6 HI(g) + 0.07 I(g)", "route": "One closed route along that cycle's net flows, for one unit of NiAl. Others run beside it, so its net reaction needn't be the balance. On balance this route takes up no H2.", "net": {"reaction": "Ni(CH2CHCH2)2(g) + AlI3(g) → NiAl(s) + 3 C2H2(g) + 1/2 H2(g) + 3 HI(g)", "electronic energy, and free energy at 200, 300 and 400 °C with each gas at 1 bar, in eV": {"rev-vdW-DF2": [7.6, 3.86, 3.22, 2.57], "r²SCAN+rVV10": [8.16, 4.43, 3.78, 3.13], "optB88-vdW": [7.66, 3.93, 3.28, 2.63], "RPBE": [7.26, 3.52, 2.88, 2.23]}, "agreement": "The functionals agree on the sign at 300 °C, where they differ by up to 0.90 eV, or 27% of its mean size.", "by_other_methods": {"about": "Enthalpy at 298 K, partly from measurement. The gases and the solid's free atoms are in each method, in Gaussians, with rev-vdW-DF2's vibrations. The atoms condense by their elements' measured enthalpies of sublimation (CRC Handbook, 2000), and a compound forms from its elements in rev-vdW-DF2. It has no spin–orbit coupling, whose lowering of a heavy atom would put deposition further downhill. No rate or simulation uses it. Against the tabulated enthalpies of 12 reductions of gaseous halides and oxides by H₂, the mean absolute error was 0.46 eV (20% of the mean size) in ωB97M-V, 0.55 (23%) in ωB97M(2) and 0.35 (15%) in CCSD(T). So ωB97M-V missed our pass mark (0.5 eV and 15%). On the 26 reactions by which the slabs' methods were checked, the mean absolute error was 0.72 eV (21% of the mean size) in ωB97M-V, 0.85 (25%) in ωB97M(2) and 0.32 (9.4%) in CCSD(T). On the 3 that burn ligands, the mean absolute error was 1.68 eV (2.7% of the mean size) in ωB97M-V, 1.68 (2.7%) in ωB97M(2) and 0.32 (2.1%) in CCSD(T) (on the 1 that gave a value). No scored case had Rh or Ir. The double hybrid ωB97M(2) can break down on Ni and Co complexes: it gives 4.0 eV for Ni(CO)4 → Ni + 4 CO, over twice CCSD(T)'s 1.9. No scored case had Co.", "enthalpy_at_25_°C_eV": {"CCSD(T)": 6.89, "ωB97M-V": 6.24, "ωB97M(2)": 8.01}}}, "doses": [{"dose": "Ni(CH2CHCH2)2", "sum": "3/2 NiAl(s) + Ni(CH2CHCH2)2(g) → 1/2 Ni5Al3(s) + 3 C2H2(g) + 2 H2(g)", "steps": [{"step": "Ni(CH2CHCH2)2(g) → Ni(CH2CHCH2)2*", "rev-vdW-DF2": [-0.97, 0.0, 3.8, 3.8, 3.8], "r²SCAN+rVV10": [-1.1, 0.0, 3.8, 3.8, 3.8], "optB88-vdW": [-0.99, 0.0, 3.8, 3.8, 3.8], "RPBE": [0.56, 0.56, -7.2, -6.0, -5.2]}, {"step": "Ni(CH2CHCH2)2* → Ni(CH2CHCH2)* + CH2CHCH2*", "rev-vdW-DF2": [-0.45, 0.13, 11.9, 12.2, 12.5], "r²SCAN+rVV10": [-0.48, 0.22, 10.9, 11.4, 11.7], "optB88-vdW": [-0.46, 0.04, 12.9, 13.0, 13.1], "RPBE": [-0.67, 0.0, 13.0, 13.1, 13.1], "bonds_at_the_saddle": "Ni–C 2.50 Å", "log10_prefactor": 13.3}, {"step": "Ni(CH2CHCH2)* → Ni(CH2CHCH)* + H*", "rev-vdW-DF2": [0.55, 1.24, 0.4, 2.4, 3.9], "r²SCAN+rVV10": [0.41, 1.19, 1.0, 2.9, 4.3], "optB88-vdW": [0.65, 1.39, -1.2, 1.1, 2.7], "RPBE": [0.95, 1.52, -2.5, 0.0, 1.8], "bonds_at_the_saddle": "C–H 1.62 Å", "log10_prefactor": 13.3}, {"step": "Ni(CH2CHCH)* → Ni* + CH2CHCH*", "rev-vdW-DF2": [0.49, 0.89, 3.6, 5.3, 6.4], "r²SCAN+rVV10": [0.56, 1.04, 2.0, 3.9, 5.3], "optB88-vdW": [0.48, 0.83, 4.2, 5.7, 6.8], "RPBE": [0.56, 0.87, 3.8, 5.4, 6.5], "bonds_at_the_saddle": "Ni–C 2.42 Å", "log10_prefactor": 13.1}, {"step": "CH2CHCH2* → CH2CHCH* + H*", "rev-vdW-DF2": [0.18, 0.87, 4.7, 6.0, 7.0], "r²SCAN+rVV10": [0.0, 0.78, 5.6, 6.8, 7.7], "optB88-vdW": [0.27, 0.97, 3.6, 5.2, 6.2], "RPBE": [0.43, 1.09, 2.3, 4.1, 5.3], "bonds_at_the_saddle": "C–H 1.79 Å", "log10_prefactor": 13.7}, {"step": "CH2CHCH* → CHCHCH* + H*", "times": "2", "rev-vdW-DF2": [0.04, 0.65, 7.4, 8.4, 9.1], "r²SCAN+rVV10": [-0.08, 0.66, 7.2, 8.3, 9.1], "optB88-vdW": [0.07, 0.68, 7.1, 8.2, 9.0], "RPBE": [0.17, 0.71, 6.7, 7.9, 8.7], "bonds_at_the_saddle": "C–H 1.83 Å", "log10_prefactor": 14.1}, {"step": "CHCHCH* → C2H2* + CH*", "times": "2", "rev-vdW-DF2": [0.06, 0.96, 3.2, 4.9, 6.1], "r²SCAN+rVV10": [0.0, 0.92, 3.6, 5.3, 6.4], "optB88-vdW": [0.09, 1.05, 2.2, 4.1, 5.4], "RPBE": [0.0, 0.91, 3.8, 5.4, 6.5], "bonds_at_the_saddle": "C–C 1.90 Å", "log10_prefactor": 13.4}, {"step": "2 CH* → C2H2*", "rev-vdW-DF2": [-0.52, 0.97, 2.6, 4.4, 5.7], "r²SCAN+rVV10": [-0.52, 1.05, 1.7, 3.7, 5.1], "optB88-vdW": [-0.5, 0.96, 2.7, 4.5, 5.8], "RPBE": [-0.55, 0.98, 2.5, 4.3, 5.6], "bonds_at_the_saddle": "C–C 2.20 Å", "log10_prefactor": 13.0}, {"step": "C2H2* → C2H2(g)", "times": "3", "rev-vdW-DF2": [2.15, 2.15, -5.3, -1.4, 1.3], "r²SCAN+rVV10": [2.46, 2.46, -8.5, -4.1, -1.0], "optB88-vdW": [2.06, 2.06, -4.3, -0.6, 2.0], "RPBE": [1.46, 1.46, 2.0, 4.6, 6.5], "log10_prefactor": 17.5}, {"step": "2 H* → H2*", "times": "2", "note": "Its top is the highest of several saddles.", "rev-vdW-DF2": [0.57, 0.78, 5.4, 6.9, 7.9], "r²SCAN+rVV10": [0.86, 0.87, 4.4, 6.1, 7.3], "optB88-vdW": [0.44, 0.78, 5.5, 7.0, 8.0], "RPBE": [0.36, 0.74, 5.8, 7.3, 8.3], "bonds_at_the_saddle": "H–H 1.26 Å", "log10_prefactor": 13.8}, {"step": "H2* → H2(g)", "times": "2", "rev-vdW-DF2": [0.04, 0.04, 11.8, 11.7, 11.6], "r²SCAN+rVV10": [0.04, 0.04, 11.8, 11.7, 11.6], "optB88-vdW": [0.05, 0.05, 11.6, 11.6, 11.5], "RPBE": [-0.01, 0.0, 12.3, 12.1, 11.9], "log10_prefactor": 12.0}, {"step": "Ni* → Ni(s)", "reaction_energy_eV": {"rev-vdW-DF2": -0.96, "r²SCAN+rVV10": -1.2, "optB88-vdW": -0.92, "RPBE": -0.87}}, {"step": "5/2 NiAl(s) → 1/2 Ni5Al3(s) + Al*", "times": "3/5", "reaction_energy_eV": {"rev-vdW-DF2": 1.19, "r²SCAN+rVV10": 1.42, "optB88-vdW": 1.12, "RPBE": 1.33}}, {"step": "2/3 Ni(s) + Al* → 1/3 Ni2Al3(s)", "times": "3/2", "reaction_energy_eV": {"rev-vdW-DF2": -1.22, "r²SCAN+rVV10": -1.33, "optB88-vdW": -1.2, "RPBE": -1.33}}, {"step": "5/9 Ni2Al3(s) → 2/9 Ni5Al3(s) + Al*", "times": "9/10", "reaction_energy_eV": {"rev-vdW-DF2": 0.91, "r²SCAN+rVV10": 1.05, "optB88-vdW": 0.9, "RPBE": 1.02}}]}, {"dose": "AlI3", "sum": "1/2 Ni5Al3(s) + AlI3(g) → 5/2 NiAl(s) + 3 I*", "steps": [{"step": "AlI3(g) → AlI3*", "rev-vdW-DF2": [-2.06, 0.0, 4.6, 4.6, 4.5], "r²SCAN+rVV10": [-2.22, 0.0, 4.4, 4.6, 4.5], "optB88-vdW": [-2.06, 0.0, 4.6, 4.6, 4.5], "RPBE": [-0.83, 0.0, 4.6, 4.6, 4.5]}, {"step": "AlI3* → AlI2* + I*, with no saddle by assumption", "note": "Many starts of AlI3* fell apart as they relaxed on the learned potential PET-MAD, so the simulation lets it split and rejoin with no saddle, beside any path that has one. DFT didn't test that.", "reaction_energy_eV": {"rev-vdW-DF2": -0.26, "r²SCAN+rVV10": -0.41, "optB88-vdW": -0.18, "RPBE": -0.27}}, {"step": "AlI2* → AlI* + I*", "rev-vdW-DF2": [-0.11, 0.09, 11.2, 11.4, 11.5], "r²SCAN+rVV10": [-0.24, 0.07, 11.5, 11.6, 11.7], "optB88-vdW": [-0.03, 0.12, 10.9, 11.1, 11.3], "RPBE": [-0.08, 0.12, 11.0, 11.2, 11.3], "bonds_at_the_saddle": "Al–I 2.90 Å", "log10_prefactor": 12.2}, {"step": "AlI* → Al* + I*", "rev-vdW-DF2": [0.5, 0.65, 5.7, 6.9, 7.7], "r²SCAN+rVV10": [0.57, 0.8, 4.0, 5.5, 6.5], "optB88-vdW": [0.56, 0.68, 5.4, 6.6, 7.5], "RPBE": [0.87, 0.96, 2.3, 4.1, 5.3], "bonds_at_the_saddle": "Al–I 2.98 Å", "log10_prefactor": 12.6}, {"step": "1/2 Ni5Al3(s) + Al* → 5/2 NiAl(s)", "reaction_energy_eV": {"rev-vdW-DF2": -1.19, "r²SCAN+rVV10": -1.42, "optB88-vdW": -1.12, "RPBE": -1.33}}]}, {"dose": "H2", "sum": "3/2 H2(g) + 3 I* → 3 HI(g)", "steps": [{"step": "H2(g) → H2*", "times": "3/2", "rev-vdW-DF2": [-0.04, 0.0, 5.8, 5.7, 5.7], "r²SCAN+rVV10": [-0.04, 0.0, 5.8, 5.7, 5.7], "optB88-vdW": [-0.05, 0.0, 5.8, 5.7, 5.7], "RPBE": [0.01, 0.01, 5.8, 5.7, 5.7]}, {"step": "H2* → 2 H*", "times": "3/2", "note": "Its top is the highest of several saddles.", "rev-vdW-DF2": [-0.57, 0.21, 8.8, 9.0, 9.2], "r²SCAN+rVV10": [-0.86, 0.01, 10.9, 10.8, 10.7], "optB88-vdW": [-0.44, 0.33, 7.5, 8.0, 8.3], "RPBE": [-0.36, 0.38, 6.9, 7.5, 7.9], "bonds_at_the_saddle": "H–H 1.26 Å", "log10_prefactor": 10.9}, {"step": "H* + I* → HI*", "times": "3", "note": "Its lowest proposed path had no saddle. Any further barrier is the height of a pose on that path over the lowest one.", "rev-vdW-DF2": [1.55, 1.55, -2.6, 0.3, 2.3], "r²SCAN+rVV10": [1.88, 1.88, -6.0, -2.6, -0.1], "optB88-vdW": [1.45, 1.45, -1.5, 1.2, 3.0], "RPBE": [1.32, 1.35, -0.4, 2.1, 3.8], "log10_prefactor": 13.9}, {"step": "HI* → HI(g)", "times": "3", "rev-vdW-DF2": [0.36, 0.36, 10.2, 10.8, 11.2], "r²SCAN+rVV10": [0.37, 0.37, 10.1, 10.7, 11.1], "optB88-vdW": [0.4, 0.4, 9.8, 10.5, 10.9], "RPBE": [-0.03, 0.0, 13.0, 13.1, 13.1], "log10_prefactor": 14.0}]}]}, "competing_reactions": {"fastest_steps_of_each_reactant_and_ligand": {"Ni(CH2CHCH2)2*": [{"step": "Ni(CH2CHCH2)2* → Ni(CH2CHCH2)* + CH2CHCH2*", "values": "as above"}, {"step": "Ni(CH2CHCH2)2* → Ni(CH2CHCH2)2(g)", "rev-vdW-DF2": [0.97, 0.97, 7.8, 9.5, 10.7], "r²SCAN+rVV10": [1.1, 1.1, 6.4, 8.3, 9.7], "optB88-vdW": [0.99, 0.99, 7.5, 9.3, 10.5], "RPBE": [-0.56, 0.0, 13.0, 13.1, 13.1], "log10_prefactor": 18.0}, {"step": "Ni(CH2CHCH2)2* → Ni(CH2CHCH2)(CH2CHCH)* + H*", "rev-vdW-DF2": [-0.47, 0.64, 7.4, 8.4, 9.1], "r²SCAN+rVV10": [-0.69, 0.57, 8.2, 9.1, 9.7], "optB88-vdW": [-0.31, 0.77, 6.0, 7.3, 8.2], "RPBE": [-0.46, 0.75, 6.3, 7.5, 8.4], "bonds_at_the_saddle": "C–H 1.79 Å", "log10_prefactor": 14.1}], "AlI3*": [{"step": "AlI3* → AlI2* + I*", "rev-vdW-DF2": [-0.26, 0.0, 13.0, 13.1, 13.1], "r²SCAN+rVV10": [-0.41, 0.0, 13.0, 13.1, 13.1], "optB88-vdW": [-0.18, 0.0, 12.9, 12.8, 12.7], "RPBE": [-0.27, 0.0, 13.0, 13.1, 13.0], "bonds_at_the_saddle": "Al–I 4.35 Å", "log10_prefactor": 13.1}, {"step": "AlI3* → AlI3(g)", "rev-vdW-DF2": [2.06, 2.06, -4.2, -0.6, 1.9], "r²SCAN+rVV10": [2.22, 2.22, -5.9, -2.0, 0.7], "optB88-vdW": [2.06, 2.06, -4.2, -0.6, 1.9], "RPBE": [0.83, 0.83, 8.9, 10.2, 11.1], "log10_prefactor": 17.5}], "H2*": [{"step": "H2* → H2(g)", "values": "as above"}, {"step": "H2* → 2 H*", "values": "as above"}], "CH2CHCH2*": [{"step": "CH2CHCH2* → CH2CHCH* + H*", "values": "as above"}]}, "the_precursor_alone": {"about": "One dose and purge of the precursor on the clean face at 400 °C, in rev-vdW-DF2's simulation.", "gases_given_off_less_taken_up_per_nm2": {"H2(g)": 7.5, "Ni(CH2CHCH2)2(g)": -1.6, "C2H2(g)": 0.59, "CH3CHCH2(g)": 0.017}, "left_on_each_nm2": {"C2*": 4.3}, "one_of_its_routes": "3/2 NiAl(s) + Ni(CH2CHCH2)2(g) → 1/2 Ni5Al3(s) + 3 C2H2(g) + 2 H2(g)", "steps": [{"step": "Ni(CH2CHCH2)2(g) → Ni(CH2CHCH2)2*", "values": "as above"}, {"step": "Ni(CH2CHCH2)2* → Ni(CH2CHCH2)* + CH2CHCH2*", "values": "as above"}, {"step": "Ni(CH2CHCH2)* → Ni(CH2CHCH)* + H*", "values": "as above"}, {"step": "Ni(CH2CHCH)* → Ni* + CH2CHCH*", "values": "as above"}, {"step": "CH2CHCH2* → CH2CHCH* + H*", "values": "as above"}, {"step": "CH2CHCH* → CHCHCH* + H*", "times": "2", "values": "as above"}, {"step": "CHCHCH* → C2H2* + CH*", "times": "2", "values": "as above"}, {"step": "2 CH* → C2H2*", "values": "as above"}, {"step": "C2H2* → C2H2(g)", "times": "3", "values": "as above"}, {"step": "2 H* → H2*", "times": "2", "values": "as above"}, {"step": "H2* → H2(g)", "times": "2", "values": "as above"}, {"step": "Ni* → Ni(s)", "values": "as above"}, {"step": "5/2 NiAl(s) → 1/2 Ni5Al3(s) + Al*", "times": "3/5", "values": "as above"}, {"step": "2/3 Ni(s) + Al* → 1/3 Ni2Al3(s)", "times": "3/2", "values": "as above"}, {"step": "5/9 Ni2Al3(s) → 2/9 Ni5Al3(s) + Al*", "times": "9/10", "values": "as above"}]}, "by_thermodynamics": {"about": "Each reactant's most favourable overall reaction by itself or with the film, whatever its rate, among the calculated solids and this network's gases, by rev-vdW-DF2's free energy at 300 °C.", "Ni(CH2CHCH2)2": {"reaction": "3/2 NiAl(s) + Ni(CH2CHCH2)2(g) → 1/2 Ni5Al3(s) + 7/2 C(s) + 5/2 CH4(g)", "electronic energy, and free energy at 200, 300 and 400 °C with each gas at 1 bar, in eV": {"rev-vdW-DF2": [-4.17, -4.91, -5.05, -5.19], "r²SCAN+rVV10": [-4.21, -4.95, -5.09, -5.23], "optB88-vdW": [-4.21, -4.95, -5.1, -5.23], "RPBE": [-3.55, -4.29, -4.43, -4.57]}, "agreement": "The functionals agree on the sign at 300 °C, where they differ by up to 0.67 eV, or 14% of its mean size."}, "AlI3": "none", "H2": "none"}, "decomposition_in_the_gas": {"method": "Single points in Gaussian bases in our DFT code, on PBE0-D3(BJ) structures, for the single steps that a search with the learned potential OrbMol-v2 found likeliest. Saddles have transition-state theory's rates, and bonds that break without one a ceiling, from rejoining at every collision. The rates are for 10 Pa of the vapour in 100 Pa of N2, and are forward ones alone, so less is lost where the products rejoin. Surfaces, chains and routes of several steps aren't counted, and can be far faster. Against 5 measured rates of silanes' and aluminium alkyls' eliminations at high pressure, the rates were off by a mean factor of 18.1 in ωB97M-V, 19.8 in PBE0-D3(BJ) and 86.0 in r²SCAN-D4. As free-energy barriers, in ωB97M-V, 8 differences between them of over 0.2 eV (0.68 on average) were 29% off, and 100% had the right sign. So ωB97M-V missed our pass mark (tenfold, with differences under 50% off and 85% right in sign). No transition metal's rate was checked, nor the slowing at low pressure. These rates aren't in the simulation.", "Ni(CH2CHCH2)2": {"fastest_at_400_°C": "Ni(CH2CHCH2)2 → Ni + CH2CHCH2CH2CHCH2", "doubts": ["Some of these results are doubtful; see the notes after them."], "log10 of a ceiling on the calculated channels' forward rate per second at 200, 300 and 400 °C": {"ωB97M-V": [-9.1, -4.5, -1.2], "PBE0-D3(BJ)": [-11.0, -6.0, -2.5], "r²SCAN-D4": [-18.6, -11.8, -7.0], "ωB97M(2)": [-25.7, -17.7, -12.1], "CCSD(T)": [-18.4, -12.1, -7.7]}, "notes_on_the_results": {"doubts": ["The fastest channel, Ni(CH2CHCH2)2 → Ni + CH2CHCH2CH2CHCH2, needs a change of spin, so its real rate may be lower by many powers of ten.", "ωB97M-V's energy of Ni(CH2CHCH2)2 → Ni + CH2CHCH2CH2CHCH2 is 84 kJ/mol below CCSD(T)'s 334 (both electronic), so the main value is unsure.", "The energy of Ni(CH2CHCH2)2 → Ni + CH2CHCH2CH2CHCH2 by ωB97M(2) lies 66 kJ/mol outside the other functionals' 250 to 357 (all electronic). Either side may be wrong."]}}, "AlI3": {"fastest_at_400_°C": "AlI3 → AlI2 + I", "log10 of a ceiling on the calculated channels' forward rate per second at 200, 300 and 400 °C": {"ωB97M-V": [-21.0, -15.3, -11.3], "PBE0-D3(BJ)": [-20.9, -15.2, -11.2], "r²SCAN-D4": [-20.4, -14.8, -10.9], "ωB97M(2)": [-22.0, -16.1, -12.0], "CCSD(T)": [-21.9, -16.1, -12.0]}, "notes_on_the_results": {"doubts": ["The splitting of Al2I6 isn't counted as decomposition. In ωB97M-V, 14.1% of the formula units in 10 Pa are single AlI3 at 100 °C, and 100% at 400 °C. The total lacks their reactions with each other, and the oligomers' own channels."]}}, "H2": {"fastest_at_400_°C": "H2 → 2 H", "log10 of a ceiling on the calculated channels' forward rate per second at 200, 300 and 400 °C": {"ωB97M-V": [-39.8, -31.6, -25.8], "PBE0-D3(BJ)": [-38.0, -30.1, -24.5], "r²SCAN-D4": [-39.4, -31.3, -25.6], "ωB97M(2)": [-39.8, -31.6, -25.8], "CCSD(T)": [-40.2, -31.9, -26.1]}}}}, "simulated_growth": {"about": "Simulated every 25 °C. Growth is the metal's atoms a nm² in the last cycle, and counts from 0.15. It's unlimited, as in chemical vapour deposition, if it's over 30 or if a dose of the precursor by itself still deposits over a quarter as much after 200 to 1,900 s of it, on the shared steps, which lack any traps or routes that this cycle's add. That deposit may then still be changing, by tenfold or more. What one reactant deposits otherwise is named at about that share, and etching is a net loss of the metal. Such rates assume an endless supply of gas. Self-limited growth needn't be saturated, since the cycle may clear the residues that stop a reactant by itself. A window is where growth is self-limited, the metal's share of the deposit is within 9 at.% of the film's, the precursor doesn't go on depositing with its residues, and no foreign solid is named. One is named only if it's favoured at the end of every dose (in unlimited growth, of the precursor's), among the elements and the incomplete set of compounds, nearly all binary, that were calculated. The face also has to hold over one atom a nm² of each of its foreign elements, even if only in whole ligands, so a solid may be favoured within a window too. Of several, the one that gains most for each of its atoms is named, though another may be more stable. Where the cycles swing, and no solid passes that test in all of them, one that passes it in over half of them is named. All four functionals put every checked deposition from a halide, a carbonyl or RuO4 too far uphill, by about half of its enthalpy's mean size, so a lack of growth, or etching, may be false even where they agree.", "doubt": "Any metal from the precursor by itself grows at this compound face's rates, though it would soon cover the face, so such growth may be false. The precursor's carbon has no sink in the model's main runs, so any that stays shuts the face, and limits the growth by assumption. A lack of deposition by the precursor alone, or a window's upper end, is therefore no sign that it's stable. In the other limit, if its carbon can also become graphite with no barrier, which may be too easy, the precursor alone first goes on depositing at 150 °C in rev-vdW-DF2. Only bare C atoms and chains become graphite, so any other fragments can jam the face, and delay that by over 100 K. Whether rev-vdW-DF2 has a window rests on which adsorbates are assumed to crowd each other.", "rev-vdW-DF2": {"outcomes": {"50 to 100 °C": "no growth of NiAl, with solid C favoured", "125 to 275 °C": "self-limited growth, off the film's composition, with solid C favoured", "300 to 350 °C": "self-limited growth, off the film's composition; the precursor by itself deposits more if its residues can form Ni3C (which is unstable to its elements at 300 °C, and so stands for an impure film)", "375 to 650 °C": "self-limited growth"}, "°C": [100, 150, 200, 250, 300, 350, 400], "Ni in a cycle": [0.08, 0.29, 0.78, 1.6, 2.0, 1.8, 1.6], "Al in a cycle": [0, 0.0054, 0.049, 0.58, 1.2, 1.2, 1.5], "Ni from the precursor alone, with no sink for its carbon": [0.011, 0, 0.0064, 0.067, 0.32, 0, 0], "the same if its residues can form solids": [0.011, 0, 0.0069, 0.086, 0.51, 0.75, 0], "Ni from the precursor alone, if its residues can form solids, and its carbon graphite, with no barrier": [0.011, 0.25, 3.2, 39, 420, 3300, 17000], "C left in broken ligands by its first dose": [6.4, 7.8, 8.6, 8.6, 8.6, 8.6, 8.6], "at_100_°C_where_the_cycles_give_no_growth": {"left_on_each_nm2": {"I*": 6.4, "Ni(CH2CHCH2)*": 2.7, "C2H2*": 0.92}, "most_limiting_step": "Ni(CH2CHCH)* → Ni* + CH2CHCH*, in the dose and purge of AlI3. Its barrier on the bare face is 0.89 eV. Made ten times faster both ways, it raises the growth a few cycles later from 0.08 to 0.14, the most of 20 tried that pile up no residue. Over the last 20 of 200 more cycles the mean growth is 0.12 with that haste, and 0.08 without. It makes a bare adatom, which real growth may not need."}}, "r²SCAN+rVV10": {"outcomes": {"50 to 125 °C": "no growth of NiAl, with solid C favoured", "150 to 200 °C": "self-limited growth, off the film's composition, with solid C favoured", "225 to 375 °C": "self-limited growth, off the film's composition", "400 to 650 °C": "self-limited growth"}, "°C": [100, 150, 200, 250, 300, 350, 400], "Ni in a cycle": [0.022, 0.45, 1.5, 1.9, 1.8, 1.6, 1.5], "Al in a cycle": [0, 0, 0, 0.026, 0.29, 0.8, 1.2], "Ni from the precursor alone, with no sink for its carbon": [0, 0, 0, 0, 0, 0, 0], "Ni from the precursor alone, if its residues can form solids, and its carbon graphite, with no barrier": [0, 0.27, 2.1, 24, 280, 2400, 14000], "still_changing_in_the_last_cycle": "100 °C", "earlier_cycles_that_did_grow_where_the_last_doesn't,_if_ten_or_more": {"125 °C": 22}, "C left in broken ligands by its first dose": [6.3, 6.8, 11, 8.6, 8.6, 8.6, 8.6], "at_125_°C_where_the_cycles_give_no_growth": {"left_on_each_nm2": {"I*": 6.4, "C2H2*": 2.6, "Ni(CH2CHCH2)*": 1.1, "CHC*": 0.11}, "most_limiting_step": "CH2CH* + H* → C2H4*, in the dose and purge of H2. Its barrier on the bare face is 0.75 eV. Made ten times faster both ways, it raises the growth a few cycles later from 0.15 to 0.3, the most of 18 tried that pile up no residue. Over the last 20 of 200 more cycles the mean growth is 0.31 with that haste, and 0.15 without."}}, "optB88-vdW": {"outcomes": {"50 °C": "no growth of NiAl", "75 to 175 °C": "no growth of NiAl, with solid C favoured", "200 to 275 °C": "self-limited growth, off the film's composition, with solid C favoured", "300 °C": "self-limited growth, off the film's composition, with solid C favoured; the precursor by itself deposits more if its residues can form Ni3C (which is unstable to its elements at 300 °C, and so stands for an impure film)", "325 to 350 °C": "self-limited growth, off the film's composition; the precursor by itself deposits more if its residues can form Ni3C (which is unstable to its elements at 300 °C, and so stands for an impure film)", "375 to 400 °C": "self-limited growth, off the film's composition", "425 °C": "self-limited growth", "450 to 650 °C": "self-limited growth, off the film's composition"}, "°C": [100, 150, 200, 250, 300, 350, 400], "Ni in a cycle": [0, 0.065, 0.23, 1.2, 3.1, 3.1, 2.4], "Al in a cycle": [0, 0, 0.04, 0.42, 1.1, 1.6, 1.5], "Ni from the precursor alone, with no sink for its carbon": [0, 0.024, 0.019, 0.051, 0.52, 0, 0], "the same if its residues can form solids": [0, 0.024, 0.019, 0.065, 0.99, 3.7, 0], "Ni from the precursor alone, if its residues can form solids, and its carbon graphite, with no barrier": [0, 0.052, 1.5, 12, 110, 810, 3600], "still_changing_in_the_last_cycle": "175 °C", "earlier_cycles_that_did_grow_where_the_last_doesn't,_if_ten_or_more": {"175 °C": 26}, "C left in broken ligands by its first dose": [5.2, 5.1, 6.2, 8.5, 8.5, 8.6, 8.6], "at_175_°C_where_the_cycles_give_no_growth": {"left_on_each_nm2": {"I*": 6.4, "C2H2*": 1.9, "C2*": 1.5, "CHC*": 0.48}, "most_limiting_step": "C2H2* → C2H2(g), in the dose and purge of Ni(CH2CHCH2)2. Its barrier on the bare face is 2.06 eV. Made ten times faster both ways, it raises the growth a few cycles later from 0.14 to 0.33, the most of 28 tried that pile up no residue. Over the last 20 of 200 more cycles the mean growth is 0.33 with that haste, and 0.14 without."}}, "RPBE": {"outcomes": {"50 to 450 °C": "no growth of NiAl", "475 to 525 °C": "etching", "550 to 650 °C": "etching; a dose converts or removes nearly all of the main solid within reach, so the amounts may depend on that assumed depth"}, "°C": [100, 150, 200, 250, 300, 350, 400], "Ni in a cycle": [0, 0, 0, 0, 0, 0, 0], "Al in a cycle": [0, 0, 0, 0, 0, 0, 0], "Ni from the precursor alone, with no sink for its carbon": [0, 0, 0, 0, 0, 0, 0], "Ni from the precursor alone, if its residues can form solids, and its carbon graphite, with no barrier": [0, 0, 0, 0, 0, 0, 0], "C left in broken ligands by its first dose": [0, 0, 0, 0, 0, 0, 0], "at_400_°C_where_the_cycles_give_no_growth": {"left_on_each_nm2": {"Ni*": 0.072}}}, "rev-vdW-DF2, if every adsorbate crowds every other": {"50 to 75 °C": "no growth of NiAl, with solid C favoured", "100 to 225 °C": "no growth of NiAl", "250 to 300 °C": "unlimited growth, off the film's composition", "325 to 425 °C": "unlimited growth, off the film's composition, with solid C favoured", "450 to 475 °C": "unlimited growth, off the film's composition, with solid C favoured; the precursor by itself deposits more if its residues can form Ni3C (which is unstable to its elements at 300 °C, and so stands for an impure film)", "500 to 600 °C": "unlimited growth, with solid C favoured; the precursor by itself deposits more if its residues can form Ni3C (which is unstable to its elements at 300 °C, and so stands for an impure film)", "625 to 650 °C": "unlimited growth, with solid C favoured; a dose converts or removes nearly all of the main solid within reach, so the amounts may depend on that assumed depth; the precursor by itself deposits more if its residues can form Ni3C (which is unstable to its elements at 300 °C, and so stands for an impure film)"}, "rev-vdW-DF2, if a metal atom can join or leave the film with one halogen, as at a kink": {"50 to 100 °C": "no growth of NiAl, with solid C favoured", "125 to 275 °C": "self-limited growth, off the film's composition, with solid C favoured", "300 to 350 °C": "self-limited growth, off the film's composition; the precursor by itself deposits more if its residues can form Ni3C (which is unstable to its elements at 300 °C, and so stands for an impure film)", "375 to 650 °C": "self-limited growth"}}, "one_simulated_cycle": {"about": "Cycle 6 of rev-vdW-DF2's simulation at 400 °C, on each nm². Only the largest amounts are given.", "doses": [{"dose": "Ni(CH2CHCH2)2", "gases_given_off_less_taken_up": {"H2(g)": 7.5, "Ni(CH2CHCH2)2(g)": -1.6, "C2H2(g)": 0.59, "CH3CHCH2(g)": 0.017}, "left_after_its_purge": {"C2*": 4.3, "I*": 1.7}, "change_in_solids": {"NiAl(s)": -2.4, "Ni5Al3(s)": 0.81}}, {"dose": "AlI3", "gases_given_off_less_taken_up": {"AlI3(g)": -2.0, "I2(g)": 1.5, "AlI(g)": 0.53, "I(g)": 0.12}, "left_after_its_purge": {"C2*": 4.3, "I*": 4.3}, "change_in_solids": {"NiAl(s)": 3.8, "Ni5Al3(s)": -0.75}}, {"dose": "H2", "gases_given_off_less_taken_up": {"H2(g)": -5.8, "C2H2(g)": 4.1, "HI(g)": 2.6, "C2H4(g)": 0.18, "CH4(g)": 0.048}, "left_after_its_purge": {"I*": 1.7}, "change_in_solids": {}}]}, "simulated_window_up_to_400_°C": {"rev-vdW-DF2": "375 to 400 °C", "r²SCAN+rVV10": "400 °C", "optB88-vdW": "none", "RPBE": "none", "agreement": "The functionals disagree on whether there is one.", "rev-vdW-DF2, if every adsorbate crowds every other": "none", "rev-vdW-DF2, if the steps whose tops weren't found have no barrier": "375 to 400 °C", "rev-vdW-DF2, if a metal atom can join or leave the film with one halogen, as at a kink": "375 to 400 °C", "what the precursor's own deposition leaves of each window if its carbon can also become graphite with no barrier": {"rev-vdW-DF2": "none", "r²SCAN+rVV10": "none"}, "caveat": "Within rev-vdW-DF2's window, a long dose of the precursor by itself favours solid C. It might go on decomposing on that solid, which the model can't show, so a real window may end far lower.", "solids_within_a_cycle": "At 400 °C rev-vdW-DF2 favours solid C after Ni(CH2CHCH2)2, by 1.34 eV an atom; and C after AlI3, by 1.18 eV an atom. The model keeps such atoms on top, for another dose to remove, so a real film may be less pure, or that solid.", "self-limited growth, without the window's other conditions": {"rev-vdW-DF2": "125 to 400 °C", "r²SCAN+rVV10": "150 to 400 °C", "optB88-vdW": "200 to 400 °C", "RPBE": "none"}}}